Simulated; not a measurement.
{"formula": "Mn3CrS6", "space_group": "R-3", "property": "lattice thermal conductivity", "of": {"temperature_K": 300}, "method": {"name": "the phonons' Boltzmann equation with three-phonon, four-phonon and isotope scattering but none by electrons or spins, and wave-like tunnelling between branches, on forces from r²SCAN", "program": "The DFT code, phono3py 4.13 and FourPhonon 1.3, with our own scripts for the force constants", "known_error": "In our test on six metals, against the lattice's part in published calculations that have the electrons' scattering, three came within 15% and three were about 2 to 4 times too high, and four carbides and nitrides that we checked for their high values were 4 to 9 times too high."}, "notes": ["The crystal is taken as perfectly ordered, and any mixing of its elements on one kind of site, as in a solid solution, would usually lower the conductivity, and greatly if their masses differ widely.", "The conductivity is a mean over directions, for the perfect lattice as it is at 0 K, whether or not that survives to this temperature.", "The force constants were fitted to the forces in 142 randomly displaced supercells, without the long-range forces of Born charges, which need a gap.", "The forces are those of the ferromagnetic state that was calculated, at 0 K. Heat that the spins carry is left out, and so is their scattering of phonons. That scattering would lower the lattice's part, above all where the spins are disordered.", "In r²SCAN the crystal has no gap, or one of under 0.1 eV. Heat that electrons carry, which is most of a good metal's, is left out, and so is their scattering of phonons. In our test, InAs, InSb and black phosphorus, whose calculated gaps are under 0.1 eV, came within 13% of their measured conductivities. Cu, TiC and θ-TaN came within 15% of the lattice's part in published calculations that have that scattering, but W was 4 times as high. Al was about 2 to 3.5 times as high as published even without it. TiN, HfN, TaC and NbC, which were checked for their high values, were 4 to 9 times as high as published lattice parts.", "The strongest bonds set the cubic forces' share, which says little of a loosely held atom.", "The carriers' medians are weighted by the heat that each mode carries, and that of the free path needn't be the product of the other two. These medians follow whichever modes still carry the heat, so more scattering can raise them.", "Branches are counted from the lowest at each wavevector.", "The phonons' mesh has 1,089 wavevectors, and a listed mode's share of the heat is that of all its equivalent wavevectors together. The modes nearest Γ also stand for the longer waves that the mesh misses, so their shares, and those of the lowest frequencies, depend on the mesh.", "Tunnelling between branches is in the conductivity, and is left out of the shares of the heat and of the medians.", "An element's sites are numbered in the order in which the structure lists them.", "The heat capacity and the diffusivity too are the vibrations' alone.", "The supercells' electrons are smeared by 0.2 eV, which weakens any anomaly that comes from the Fermi surface.", "Wavevectors q are in the reciprocal axes of the conventional cell.", "The remaining notes are on the crystal's structure and ground state.", "Without a U, r²SCAN can turn an insulating sulfide or selenide with moments into a metal, as r²SCAN did GaV₄S₈ in our tests, though most such metals had no gap in HSE06 either.", "r²SCAN can give a metal moments that are too large, or that the real one lacks, and can choose the wrong order."], "caution": "The crystal's structure or ground state is in some doubt; see the notes after the results.", "values": {"conductivity_W_per_m_K": 2.4, "conductivity_by_axis_W_per_m_K": {"a": 2.5, "b": 2.5, "c": 2.3}, "isotopically_pure_conductivity_W_per_m_K": 2.4, "conductivity_in_100_nm_grains_W_per_m_K": 1.9, "conductivity_by_axis_within_one_100_nm_grain_W_per_m_K": {"a": 2.0, "b": 2.0, "c": 1.7}, "frequency_below_which_heat_is_carried_in_100_nm_grains_cm-1": {"50%": 69, "90%": 192}, "percent_of_heat_by_the_lowest_three_branches_in_100_nm_grains": 75, "lattice_thermal_diffusivity_mm2_per_s": 1.2, "isochoric_heat_capacity_MJ_per_m3_K": 2.07, "heat_carriers": {"median_free_path_nm": 16, "median_speed_km_per_s": 2.8, "median_lifetime_ps": 5.4, "percent_of_heat_capacity_that_carries_half_the_heat": 0.95}, "frequency_below_which_heat_is_carried_cm-1": {"50%": 61, "90%": 154}, "percent_of_heat_by_frequency_cm-1": {"0 to 25": 8, "25 to 50": 32, "50 to 75": 25, "75 to 100": 15, "100 to 125": 6, "125 to 150": 4, "150 to 175": 2, "175 to 200": 2, "200 to 225": 2, "over 225": 5}, "percent_of_heat_by_branch": {"1": 16, "2": 36, "3": 29, "4": 3, "5": 2, "6": 1, "7 to 30": 14}, "modes_that_carry_the_most_heat": [{"branch": 3, "at": "q = (1/11, 0, 0)", "equivalent_wavevectors": 6, "frequency_cm-1": 32, "speed_km_per_s": 5.4, "lifetime_ps": 21, "percent_of_heat": 6.0}, {"branch": 2, "at": "q = (1/11, 0, 0)", "equivalent_wavevectors": 6, "frequency_cm-1": 19, "speed_km_per_s": 3.3, "lifetime_ps": 47, "percent_of_heat": 4.8}, {"branch": 2, "at": "q = (1/11, 0, 1/3)", "equivalent_wavevectors": 6, "frequency_cm-1": 27, "speed_km_per_s": 3.0, "lifetime_ps": 45, "percent_of_heat": 4.0}, {"branch": 3, "at": "q = (0, 0, 1/3)", "equivalent_wavevectors": 2, "frequency_cm-1": 32, "speed_km_per_s": 4.8, "lifetime_ps": 38, "percent_of_heat": 3.8}, {"branch": 2, "at": "q = (0, 1/11, 1/3)", "equivalent_wavevectors": 6, "frequency_cm-1": 27, "speed_km_per_s": 3.0, "lifetime_ps": 32, "percent_of_heat": 2.7}, {"branch": 3, "at": "q = (1/11, 1/11, 0)", "equivalent_wavevectors": 6, "frequency_cm-1": 54, "speed_km_per_s": 5.1, "lifetime_ps": 9.8, "percent_of_heat": 2.0}, {"branch": 3, "at": "q = (0, 1/11, 1/3)", "equivalent_wavevectors": 6, "frequency_cm-1": 43, "speed_km_per_s": 4.8, "lifetime_ps": 9.1, "percent_of_heat": 2.0}, {"branch": 3, "at": "q = (2/11, −1/11, 1/3)", "equivalent_wavevectors": 6, "frequency_cm-1": 62, "speed_km_per_s": 4.8, "lifetime_ps": 8.8, "percent_of_heat": 1.5}], "heat_capacity_weighted_anharmonic_linewidth_percent_of_frequency": 3.2, "cubic_forces_at_classical_thermal_displacements_percent_of_harmonic": 21, "four_phonon_percent_of_heat_carrying_phonons_scattering": 4, "tunnelling_percent_of_conductivity": 13}, "structure": {"cell": {"a": 6.081, "c": 17.095}, "sites": [["Mn", "3a", 0, 0, 0], ["Mn", "6c", 0, 0, 0.323], ["Cr", "3b", 0, 0, 0.5], ["S", "18f", 0.0031, 0.3176, 0.5873]], "relaxed_in": "r²SCAN", "starting_structure": "a calculated one from the Alexandria database"}, "ground_state": {"method": "r²SCAN", "program": "dft", "energy_above_hull_meV_per_atom": 72, "magnetic_order": "ferromagnetic"}, "notes_on_the_results": {"notes": ["The conductivity would be 4% higher without four-phonon scattering, and unchanged in the relaxation-time approximation.", "Our own correction for the longest sound waves, which phono3py's mesh samples poorly, gives 10% of the conductivity.", "The grains' walls are taken to scatter every phonon. The conductivity in grains includes 0.31 W/(m K) of tunnelling, which was calculated again with the walls' scattering added to the modes' widths. The values by axis within one grain include tunnelling.", "Tunnelling isn't calculated again for the mean values without four-phonon scattering and with one isotope of each element, but is held at 0.31 W/(m K).", "By the fitted force constants, the lowest optical mode at Γ is 122 cm⁻¹, moving the atoms mostly along c, with 80% of its kinetic energy on Mn (61% on Mn1 and 18% on Mn2) and 20% on S; and the lowest mode of the waves that double the cell, at q = (0, 0, 3/2), is 64 cm⁻¹, moving the atoms mostly perpendicular to c, with 53% of its kinetic energy on Mn (39% on Mn2 and 14% on Mn1) and 47% on S. A mode can be low because its atoms are heavy, so these shares needn't show which atom is held most loosely.", "A separate calculation of its harmonic spectrum, by frozen waves, found no imaginary mode at its own wavevectors.", "The remaining notes are on the crystal's structure and ground state.", "The Mn ions lie on a symmetry axis and, by a rough count from the net moment, may have their d level partly filled, and no run started from a Jahn–Teller distortion that alternates from ion to ion. So r²SCAN could have missed a gap that needs such a distortion, or an order of the orbitals or charges."]}, "run_times": {"this_property": ["Drawing of randomly displaced supercells: 1 s on 4 vCPUs (AMD EPYC).", "r²SCAN single point, 146 runs (spin-polarised): from 25 s (50 atoms, 16 k-points) to 2.0 min (50 atoms, 60 k-points) on 16 vCPUs (AMD EPYC), summing to 1.7 h.", "phono3py and FourPhonon, phonon Boltzmann transport with three-phonon scattering and randomly sampled four-phonon processes, after a fit of force constants to given forces (10 atoms, 1,089 three-phonon q-points): 5.3 min on 16 vCPUs (AMD EPYC).", "Together these used 29 vCPU-hours."]}}